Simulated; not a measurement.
{"formula": "Ca2ZnAsN", "space_group": "P2_1/m", "property": "large polarons", "method": {"name": "r²SCAN, by Fröhlich's model and Feynman's solution of it, from the band masses, the Born charges and the vibrations at Γ", "program": "dft", "known_error": "In our tests on six simple semiconductors and halides, the electrons' coupling lay within 20% of the value that follows from measurements in five (listed by Devreese, arXiv:cond-mat/0004497) and was half of it in CuCl (whose measured phonon we took from memory), and holes, edges of d or f bands and compounds of Pb, Bi or Po weren't tested."}, "notes": ["Spin–orbit coupling is left out. Where an edge is made of the levels of As, other than s levels, it can change that carrier's mass severalfold, and the other values change with the mass.", "Masses are in electron masses, at the polar phonons' energy from each band edge, and α is the Fröhlich coupling. The model leaves out short-range forces, which can trap a carrier whatever its α.", "Here k is in the reciprocal vectors of the cell that is given."], "caution": "Some of these results are doubtful; see the notes after them.", "structure": {"cell": {"a": 6.676, "b": 3.842, "c": 7.996, "beta": 107.52}, "sites": [["Ca", "2e", 0.1767, 0.25, 0.3725], ["Ca", "2e", 0.191, 0.25, 0.9661], ["Zn", "2e", 0.5339, 0.25, 0.7497], ["As", "2e", 0.6931, 0.25, 0.3034], ["N", "2e", 0.8327, 0.25, 0.8286]], "relaxed_in": "r²SCAN", "starting_structure": "a calculated one from the Alexandria database"}, "values": {"electron_frohlich_coupling": 1.22, "electron_polaron_binding_meV": 51, "electron_polaron_mass_m_e": 1.1, "hole_frohlich_coupling": 0.83, "hole_polaron_binding_meV": 34, "hole_polaron_mass_m_e": 0.32, "mean_longitudinal_polar_phonon_meV": 41}, "ground_state": {"method": "r²SCAN", "program": "dft", "energy_above_hull_meV_per_atom": 0, "magnetic_order": "none"}, "notes_on_the_results": {"notes": ["ε∞ is 7.75 and ε₀ is 16.7, and 1/ε∞ − 1/ε₀, as a mean over directions, is 0.0695. The longitudinal polar modes that screen most lie between 22 and 80 meV. One mean stands for them only roughly.", "Electrons, at a point near k = (0.3, 0.49, −0.2): the conductivity mass is 0.89, and α uses ⟨√m⟩² = 0.89, over 2 bands. Summed over the polar modes, α is 1.22, and with a mean phonon of 41 meV the length √(ħ/2mω) is 10.2 Å. The polaron is bound by 51.1 meV, and its mass is 1.1. By direction and band, the masses run from about 0.40 to 1.7 or more, so one mass stands for them only roughly.", "Holes, at Γ: the conductivity mass is 0.26, and α uses ⟨√m⟩² = 0.39. Summed over the polar modes, α is 0.83, and with a mean phonon of 41 meV the length √(ħ/2mω) is 15.4 Å. The polaron is bound by 34.4 meV, and its mass is 0.32. With the band's anisotropy, the coupling is taken to add to the polaron's mass as α = 1.21 would in a round band. By direction and band, the masses run from about 0.097 to 1.4 or more, so one mass stands for them only roughly.", "With so narrow a calculated gap, ε∞ and a light band's mass can be far off, and the polarons' values with them.", "The remaining notes are on the crystal's structure and ground state.", "At its size, the gap in r²SCAN is typically 20 to 40% too narrow, by our tests, and can be under half the real one."]}, "run_times": {"this_property": ["r²SCAN DFPT Γ-point phonons, permittivity and Born charges with their ground state (10 atoms, 120 k-points, 504-point k-mesh for the density and further k-points of its own for the field's response): 3.5 min on 16 vCPUs (AMD EPYC).", "r²SCAN single point with band energies (10 atoms, 50 k-points, bands at 393 k-points): 15 s on 16 vCPUs (AMD EPYC).", "r²SCAN single point with band energies, 2 runs (10 atoms, 50 k-points): 9 s (bands at 1 k-point) and 18 s (bands at 105 k-points) on 4 vCPUs (AMD EPYC).", "Together these used 63 vCPU-minutes."]}}